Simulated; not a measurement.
{"formula": "K2CeSc2Se6", "space_group": "C2/m", "property": "effective masses", "method": {"name": "r²SCAN+rVV10 without spin–orbit coupling or phonons, as the bare bands' conductivity masses, averaged over each edge's carriers at 300 K", "program": "The DFT code and BoltzTraP2 26.3.1"}, "notes": ["A carrier's mass is the harmonic mean over directions.", "The distance to the next band is the least at one k-point, among the states within 0.1 eV of the edge.", "A density-of-states mass gives the effective density of states at 300 K, and can lie under the conductivity mass where a band isn't parabolic.", "Values are capped at 50 mₑ. A heavier mass is only rough, and the interpolation's noise can make it far too light.", "Coordinates of k are in the reciprocal axes of the conventional cell.", "The remaining notes are on the crystal's structure and ground state.", "r²SCAN leaves the 4f electron of trivalent Ce at the Fermi level, which can make an insulator a metal. A partly filled 4f shell has several states in r²SCAN, and a calculation can end in one that is up to 0.1 eV per atom above the lowest."], "caution": "Some of these results are doubtful; see the notes after them.", "structure": {"cell": {"a": 6.902, "b": 12.05, "c": 8.007, "beta": 106.48}, "sites": [["K", "4g", 0, 0.164, 0], ["Ce", "2c", 0, 0, 0.5], ["Sc", "4h", 0, 0.333, 0.5], ["Se", "4i", 0.2823, 0, 0.3015], ["Se", "8j", 0.2375, 0.1726, 0.6979]], "relaxed_in": "r²SCAN+rVV10", "starting_structure": "a calculated one from the Alexandria database"}, "values": {"electron_mass_mₑ": "over 50", "electron_masses_by_direction_mₑ": {"along a": "over 50", "along b": "over 50", "normal to the ab plane": "over 50"}, "electron_density_of_states_mass_mₑ": 35, "effective_density_of_conduction_states_at_300_K_per_cm3": 5.1e+21, "conduction_bottom_at": "zone-boundary point k = (0.5, 0.5, −0.5)", "distance_to_the_next_conduction_band_eV": 0.16, "hole_mass_mₑ": 1.1, "hole_masses_by_direction_mₑ": {"along a": 0.65, "along b": 0.92, "normal to the ab plane": 25}, "hole_density_of_states_mass_mₑ": 2.2, "effective_density_of_valence_states_at_300_K_per_cm3": 8e+19, "valence_top_at": "Γ", "distance_to_the_next_valence_band_eV": 0.0}, "ground_state": {"method": "r²SCAN+rVV10", "program": "dft", "energy_above_hull_meV_per_atom": 33, "magnetic_order": "none"}, "notes_on_the_results": {"notes": ["The conduction band comes within 0.02 eV of its bottom at Γ too.", "Electrons, whose edge lies at the zone-boundary point k = (0.5, 0.5, −0.5): 1200 mₑ along a, 1600 along b and 9400 normal to the ab plane, with a harmonic mean of 1900. Their band comes within 0.02 eV of that edge at Γ, where the gap counts as direct. Their density-of-states mass, with all bands and valleys, is 34.5 mₑ. At the edge's own wavevector, the next band lies 0.17 eV higher. Among the states within 0.1 eV of the edge, that vertical distance falls to about 0.16 eV.", "HSE06 puts a band edge in another valley, so the masses may differ from these.", "The gap of these bands, 1.04 eV, is well under HSE06's with spin–orbit coupling, 1.75, so their edges may be other states than the real ones, or have other shapes.", "The conduction band may be cerium's 4f, which r²SCAN misplaces.", "The remaining notes are on the crystal's structure and ground state.", "At its size, the gap in r²SCAN+rVV10 is typically 20 to 40% too narrow, by our tests, and can be under half the real one.", "Its Ce comes out tetravalent, with no moment, which is doubtful in a compound without N, O, F or Cl: in our tests Ce was trivalent in all 30 such compounds that had a gap and a measured structure, though most of their formulas ask for that. So the real crystal, if it exists, may have moments on Ce, and then a narrower gap or none, whatever the method's usual error."], "on_the_method": {"known_error": "We have no test on bands as narrow as its electrons', whose masses depend strongly on the functional, and whose real carriers often hop as small polarons."}}, "run_times": {"this_property": ["r²SCAN+rVV10 single point with band energies, 6 runs (11 atoms, 30 k-points): from 9 s (bands at 55 k-points) to 25 s (bands at 320 k-points) on 16 vCPUs (AMD EPYC), summing to 1.7 min.", "BoltzTraP2, band interpolation and Boltzmann transport (11 atoms, 10 bands, 644 irreducible k-points): 32 s on 4 vCPUs (Intel Xeon).", "Together these used 29 vCPU-minutes."]}}